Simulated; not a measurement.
{"formula": "Y2NiPd3Al4", "space_group": "P-4m2", "property": "relaxed structure and formation energy", "method": {"name": "r²SCAN", "program": "dft", "known_error": "On alloys and other crystals with few anions or none in our tests, it missed measured formation enthalpies by 0.05 eV per atom and volumes by 1.5% on average. Its competing phases and elements may have used any of our builds. Put on one zero, their energies agreed within 0.13 meV per atom in nine of ten, but about one magnetic run in fifty ended in another state."}, "notes": ["A learned potential took the relaxation's first steps, and DFT finished it. No distortion of lower symmetry was looked for, except any that an order of spins or orbitals brings, so the crystal may be unstable against one.", "The hull is built from a list of measured and predicted phases of these elements, in the same method. Most of those were relaxed by a learned potential and then loosely by DFT, which in a few left the potential's cell as it was.", "In our tests the cohesive energies of 22 transition metals missed by 0.4 eV per atom on average, and a compound carries its elements' errors in proportion.", "The states at the Fermi level are averaged over about 0.1 eV.", "A label such as Pd1 counts that element's sites, in the structure's order.", "Our list of phases has no other structure of this formula, so none was compared."], "values": {"formation_energy_eV_per_atom": -0.806, "energy_above_hull_meV_per_atom": 69, "cohesive_energy_eV_per_atom": 4.76, "band_gap_eV": 0.0, "states_at_fermi_level_per_eV_per_atom": 0.67, "unenhanced_sommerfeld_coefficient_mJ_per_K2_per_mol_of_atoms": 1.57, "density_g_per_cm3": 6.14, "volume_Å3_per_atom": 17.95, "magnetic_order": "none", "dimensions_of_bonding": 3, "is_polar": false, "nearest_neighbours_Å": {"Ni–Al": 2.43, "Pd–Al": 2.43, "Y–Ni": 3.21}, "neighbours": {"Y": "2 Ni at 3.21 Å, 6 Pd (2 at 3.21 and 4 at 3.24 Å) and 8 Al (4 at 3.23 and 4 at 3.35 Å)", "Ni": "4 Al at 2.43 Å, 4 Pd at 3.00 Å and 4 Y at 3.21 Å [distorted cuboctahedron]", "Pd1": "4 Al at 2.43 Å, 4 Ni at 3.00 Å and 4 Y at 3.21 Å", "Pd2": "5 Al (1 at 2.45 and 4 at 2.52 Å) and 4 Y at 3.24 Å", "Al1 and Al2": "4 Pd at 2.52 Å, 4 Al at 3.00 Å and 4 Y at 3.35 Å [distorted cuboctahedron]", "Al3": "2 Ni at 2.43 Å, 3 Pd (2 at 2.43 and 1 at 2.45 Å) and 4 Y at 3.23 Å"}, "lowest_mixture_of_other_formulas": [{"formula": "YPdAl", "space_group": "Pnma", "share_of_atoms": 0.4, "formation_energy_eV_per_atom": -0.916, "structure_is_from": "the Materials Project"}, {"formula": "NiAl", "space_group": "Pm-3m", "share_of_atoms": 0.2, "formation_energy_eV_per_atom": -0.676, "structure_is_from": "the Materials Project"}, {"formula": "YPd2Al3", "space_group": "P6/mmm", "share_of_atoms": 0.2, "formation_energy_eV_per_atom": -0.902, "structure_is_by_analogy": true}, {"formula": "YPd3Al2", "space_group": "P6_3/mmc", "share_of_atoms": 0.2, "formation_energy_eV_per_atom": -0.964, "structure_is_from": "OQMD"}], "energy_above_that_mixture_meV_per_atom": 69}, "structure": {"cell": {"a": 4.237, "c": 9.997}, "sites": [["Y", "2g", 0, 0.5, 0.2407], ["Ni", "1a", 0, 0, 0], ["Pd", "1b", 0.5, 0.5, 0], ["Pd", "2g", 0, 0.5, 0.636], ["Al", "1c", 0.5, 0.5, 0.5], ["Al", "1d", 0, 0, 0.5], ["Al", "2g", 0, 0.5, 0.8812]], "relaxed_in": "r²SCAN", "before_relaxation": {"source": "a calculated one from the Alexandria database", "space_group": "P-4m2", "cell": {"a": 4.182, "c": 10.45}, "sites": [["Y", "2g", 0, 0.5, 0.2421], ["Ni", "1a", 0, 0, 0], ["Pd", "1b", 0.5, 0.5, 0], ["Pd", "2g", 0, 0.5, 0.6388], ["Al", "1c", 0.5, 0.5, 0.5], ["Al", "1d", 0, 0, 0.5], ["Al", "2g", 0, 0.5, 0.8784]]}}, "notes_on_the_results": {"notes": ["The formation energy is relative to hcp Y (ferromagnetic in r²SCAN, unlike the real metal; the moments lower that metal by about 40 meV per Y atom), ferromagnetic fcc Ni, fcc Pd (ferromagnetic in r²SCAN, unlike the real metal; the moments lower that metal by about 10 meV per Pd atom) and fcc Al.", "No lower state came from starting with parallel or opposed spins."]}, "run_times": {"relaxation_and_ground_state": ["The learned potential PET-OMat, first guess at the structure, which DFT may not use (10 atoms): 8 s on 4 vCPUs (AMD EPYC).", "r²SCAN single point, 15 runs (10 atoms): from 11 s (200 k-points, light settings) to 40 s (196 k-points, spin-polarised, light settings) on 4 vCPUs (Intel Xeon), summing to 7.3 min.", "r²SCAN single point, 3 runs (20 atoms, spin-polarised, light settings): from 12 s (100 k-points) to 33 s (98 k-points) on 16 vCPUs, summing to 59 s.", "r²SCAN relaxation, 2 runs (10 atoms): 5 s (256 k-points, 4 steps) and 22 s (486 k-points, 6 steps) on 16 vCPUs.", "r²SCAN single point with band energies (10 atoms, 256 k-points, bands at 126 k-points): 14 s on 16 vCPUs (Intel Xeon).", "Together these used 56 vCPU-minutes."]}}